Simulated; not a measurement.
{"formula": "Sr2LaAg", "space_group": "P4mm", "property": "orbital make-up of the electronic states", "method": {"name": "r²SCAN, with Löwdin's projections of the states", "program": "our DFT code", "known_error": "In our tests on 61 crystals, our DFT code and VASP agreed within 0.05 eV on a centre and 1 point on a share nine times in ten, but another choice of orbitals often changes a share by 10 to 60% of itself, and typically moves a centre by 0.1 eV, or by 0.3 for an early metal's d and 0.7 for a metal's p."}, "notes": ["Our DFT code projects the states on free atoms' orbitals, made orthogonal by Löwdin's method, and our own script averages over energy, so counts and shares are approximate.", "A shell's centre is the mean energy of the middle 80% of its filled states, over all its element's atoms, and its marks are the means around their 10% and 90% points. Its count includes its share of the bonds, so a formally empty shell has one too.", "Energies are from the Fermi level, and states are counted down to −12 eV, or −17 for La 5d. A shell may have gaps between its marks, so its centre is a mean and needn't be a level. Weight in a distant band can pull a mark far out, and the centre too.", "Densities of states are of both spins, and are converged to about 5%, except beside narrow peaks and in dips. Those at the Fermi level are averaged over about 0.1 eV, so beside a steep edge they take in its tail.", "The rest of the states lies in shells that aren't named, such as most elements' outer s, or in no orbital, as between the atoms. Most metals' empty p shells aren't projected on, so their neighbours' counts and shares take in part of that weight.", "The empty d shell of Sr is projected on for the shares, and not for the counts.", "The d shells of Sr and La are wide enough to take in part of the neighbours' states, so their weight in the filled states and at the Fermi level can be too high.", "The f shell of La is empty in the free atom, so its count is mixed in from other states, and its weight in the filled states and at the Fermi level depends much on the projection.", "The remaining notes are on the crystal's structure and ground state.", "r²SCAN can give a metal moments that are too large, or that the real one lacks, and can choose the wrong order."], "caution": "The crystal's structure or ground state is in some doubt; see the notes after the results.", "structure": {"cell": {"a": 3.942, "c": 10.216}, "sites": [["Sr", "1a", 0, 0, 0], ["Sr", "1b", 0.5, 0.5, 0.3432], ["La", "1a", 0, 0, 0.6372], ["Ag", "1b", 0.5, 0.5, 0.8026]], "relaxed_in": "r²SCAN", "starting_structure": "a calculated one from the Alexandria database"}, "values": {"filled_shells": {"La 5d": {"electrons_per_atom": 2.5, "centre_eV": -1.01, "lower_mark_eV": -3.4, "upper_mark_eV": -0.1}, "La 4f": {"electrons_per_atom": 0.1, "centre_eV": -1.11, "lower_mark_eV": -4.8, "upper_mark_eV": -0.1}, "Ag 4d": {"electrons_per_atom": 9.8, "centre_eV": -4.91, "lower_mark_eV": -5.1, "upper_mark_eV": -4.7}}, "states_at_the_fermi_level_per_eV_per_atom": 0.8, "mean_states_per_eV_per_atom_in_ranges_from_the_fermi_level": {"−1.5 to 0 eV": 0.79, "−0.3 to 0 eV": 1.01, "0 to 0.3 eV": 0.67, "0 to 1.5 eV": 1.27}, "shares_at_the_fermi_level_percent": {"La 5d": 37, "Sr 4d": 37, "La 4f": 3, "Ag 4d": 2, "the rest": 22}, "states_at_the_fermi_level_per_eV_per_atom_of_its_element": {"Sr 4d": 0.59, "La 5d": 1.2, "La 4f": 0.094, "Ag 4d": 0.049}}, "ground_state": {"method": "r²SCAN", "program": "our DFT code", "energy_above_hull_meV_per_atom": 58, "magnetic_order": "ferromagnetic", "kind_of_order_is_decided_in_this_method": false}, "notes_on_the_results": {"notes": ["Within 1.5 eV of the Fermi level the density of states, per eV and atom and averaged over about 0.1 eV, is highest (2.66) at the upper end of that range. Within 1.5 eV of the Fermi level it is lowest (0.41) at the lower end of that range.", "The remaining notes are on the crystal's structure and ground state.", "In its magnetic order, a distortion strains the crystal by up to 0.2% and shifts atoms by up to 0.08 Å, which is averaged out in the structure that is given."]}, "run_times": {"this_property": ["Our DFT code, r²SCAN single point with density of states, 4 runs (8 atoms, 225 k-points, 1,377-point k-mesh for the density of states, spin-polarised): 4.2 to 16 min each on 16 vCPUs, summing to 39 min.", "Our DFT code, r²SCAN single point with density of states, 4 runs (8 atoms, 896 k-points, 1,377-point k-mesh for the density of states, spin-polarised): 9.1 to 18 min each on 32 vCPUs, summing to 48 min.", "Our DFT code, r²SCAN single point with density of states, with its SCF unconverged, 2 runs (8 atoms, 896 k-points, 1,377-point k-mesh for the density of states, spin-polarised): 4.8 to 13 min each on 16 vCPUs.", "Together these used 41 vCPU-hours.", "Of these, the runs added for the analysis of the shells (methods run: r²SCAN) used 22 vCPU-hours.", "Of these, the runs added for the analysis of the Fermi level (methods run: r²SCAN) used 19 vCPU-hours.", "A calculation may also rest on runs that weren't added for it."]}}